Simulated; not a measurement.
{"formula": "In6WO12", "space_group": "R-3", "property": "point defect", "of": {"defect": "interstitial In"}, "method": {"name": "HSE06 supercell at one k-point, with the atoms relaxed from where r²SCAN left them after a search in PBEsol, and corrected for its size", "program": "VASP 6.6.1, with our DFT code for the band gap and the permittivities, and pydefect 0.10.1 for the correction", "known_error": "This sort of defect wasn't checked systematically, but donors' levels deeper than 0.1 eV were 0.3 eV from measured ones on average, and anion vacancies' 0.5 eV; those tests had no relaxation in the hybrid."}, "notes": ["Charges from +3 to −1 were calculated, in a supercell of 76 atoms whose images lie 9.5 Å apart. There, at one mean-value k-point, away from Γ, VASP relaxed 30 defect structures with PBEsol, and then, with r²SCAN, the best at each charge that the defect held. A relaxation stops, often at its first step in the second functional, once it is predicted to gain under 4 meV more in the first or 8 meV in the second, and that gain is counted. One that runs out of steps may have up to 50 meV left. The size correction (after Kumagai and Oba) uses a static permittivity of 18 to 45 by axis.", "Each charge's spin was chosen at a k-point that splits degenerate levels, and in PBEsol unless another came close there, so a higher one may be the true one. Only its likeliest places were calculated, so a lower one may have been missed. Only the nearest neighbours are listed, so longer bonds may be left out.", "In such a compound of W, HSE06's gap may be too wide as well as too narrow, and the levels' depths err with it.", "The remaining notes are on the crystal's structure and ground state.", "The gap in r²SCAN is typically 20 to 30% too narrow, by our tests."], "caution": "Some of these results are doubtful; see the notes after them.", "values": {"host_band_gap_eV": 3.76, "stable_charges": [3, 2, 1, 0], "further_charges_may_be_stable": true, "transition_levels": [{"charges": "+3/+2", "above_valence_band_eV": 3.39, "below_conduction_band_eV": 0.37}, {"charges": "+2/+1", "above_valence_band_eV": null, "below_conduction_band_eV": null}, {"charges": "+1/0", "above_valence_band_eV": null, "below_conduction_band_eV": null}], "capture_of_a_carrier": {"charge_before": 2, "captures": "hole", "zero_phonon_line_eV": 3.39, "relaxation_energy_eV": 1.0, "mean_phonon_energy_meV": 73, "huang_rhys_factor": 13.8, "classical_barrier_to_nonradiative_capture_eV": 1.43, "emission_peak_if_radiative_eV": 2.39, "emission_width_at_300_K_eV": 0.67}}, "structure": {"cell": {"a": 9.517, "c": 8.951}, "sites": [["In", "18f", 0.0331, 0.2492, 0.6442], ["W", "3a", 0, 0, 0], ["O", "18f", 0.0167, 0.1766, 0.8813], ["O", "18f", 0.0193, 0.2186, 0.3945]], "relaxed_in": "r²SCAN", "starting_structure": "a measured one from the Crystallography Open Database"}, "ground_state": {"method": "r²SCAN", "program": "our DFT code", "energy_above_hull_meV_per_atom": 7, "magnetic_order": "none"}, "notes_on_the_results": {"notes": ["VASP then relaxed the perfect cell and six of the defect's structures in HSE06, on the same lattice. The perfect cell's atoms moved by up to 0.02 Å, which gained 0.05 eV, and the defect's structures were given the same moves beforehand. The valence-band top is the perfect cell's highest level, moved by r²SCAN's step from its k-point to the true top. The gap of 3.76 eV is HSE06's by our DFT code on r²SCAN's structure, plus the 0.06 eV by which relaxing widened it at the cell's k-point. These values leave out spin–orbit coupling, which hardly changes the ground state's gap.", "A carrier that is widely spread in r²SCAN isn't shown to be localised in the hybrid. In so small a cell its exchange with itself and the size correction then make its level too deep, so that isn't settled.", "With r²SCAN, VASP also ran the states that are stable or nearly so in a larger supercell, of 152 atoms whose images lie 12.5 Å apart, but at a charge of +2, a carrier that was held in the first cell didn't stay localised there. So they all keep the first cell's energies, of which that state's is less sure than usual.", "As the Fermi level rises through the gap, the defect's charge goes from +3 to +2, then +1, then 0. (+3/+2) lies 3.39 eV above the valence-band top and 0.37 eV below the conduction-band bottom. (+2/+1) isn't settled, and came out 3.46 eV above the valence-band top and 0.30 eV below the conduction-band bottom. (+1/0) isn't settled: at a charge of 0, a further electron may well be held like the one before it, but this method can't show by how much. It isn't known whether the defect can turn negative.", "Counting from the valence-band top, the study from r²SCAN's energies, in HSE06's gap of 3.70 eV on r²SCAN's structure, has (+3/+2) at 3.19 eV; (+2/+1) not settled; (+1/0) not settled. That study's energy at a charge of +2 isn't plain r²SCAN's, whose self-interaction tends to spread a carrier. The trapped electron's energy is taken from its orbital, as calculated in the same structure without that carrier. Not all of that study's levels are settled.", "At a charge of +3, it has 6 O at 2.14 Å. At a charge of +2, with one unpaired electron and 82% of the atoms' spin on one W, it has 6 O at 2.12 to 2.17 Å. At a charge of +1, with two unpaired electrons and 81% of the atoms' spin on two W, it has 6 O at 2.14 to 2.17 Å.", "The defect's own relaxation in HSE06 gained 0.04 eV at +3, 0.04 eV at +2 and 0.13 eV at +1. With self-interaction taken out, the study in r²SCAN traps an electron 0.50 eV from the conduction-band bottom, at a charge of +2. Methods can differ by half an eV or more on such a carrier, even on one structure.", "At a charge of +2 the defect can capture a hole from the valence-band top, which frees 3.39 eV. The atoms then move, by 2.6 amu^½ Å in mass-weighted distance, and give 1.00 eV to phonons, so the emission peaks at 2.39 eV. Of that relaxation, 0.32 eV is the correction for the cell's size, mostly for the ions' polarisation beyond it. The motion and its forces are only those within the cell. By the forces that set off that motion, the phonons' mean energy is 73 meV, and so the Huang–Rhys factor is 14. That makes the band 0.64 eV wide at half its height in the cold, and 0.67 eV at 300 K. The two states' parabolas cross 1.4 eV up, which is the classical barrier to capture without light. Any error in HSE06's gap passes into these energies. Stiff modes rule the phonons' mean energy, so the Huang–Rhys factor is a lower bound. In our one test, HSE06 put the emission of C in GaN 0.6 eV too low.", "These further numbers aren't settled. States at a charge of 0 and −1 aren't counted, since a carrier is held only weakly or loosely, and a distortion that wasn't calculated might trap it. If they are counted, then by HSE06's own states, at +3, +2, +1, 0 and −1, (+1/0) lies 0.16 eV inside the conduction band, the uncounted state at a charge of −1 misses being stable by 0.95 eV and the uncounted state at a charge of 0 misses being stable by 0.16 eV. The energy of so spread an electron depends on the cell. At its one k-point, the perfect crystal's lowest empty level lies 0.64 eV above the conduction-band bottom, and the electron gains up to 0.14 eV by exchange with itself."]}, "run_times": {"this_property": ["Our DFT code, r²SCAN single point (19 atoms, 54 k-points): 5 s on 4 vCPUs (Intel Xeon 6975P-C).", "Our DFT code, HSE06 single point with band energies (19 atoms, 54 k-points, bands at 2 k-points): 58 s on 16 vCPUs (AMD EPYC).", "Our DFT code, r²SCAN single point with band energies (19 atoms, 100 k-points, bands at 4 k-points): 14 s on 4 vCPUs (Intel Xeon Platinum 8488C).", "Our DFT code, r²SCAN DFPT Γ-point phonons, permittivity and Born charges with their ground state (19 atoms, 81 k-points, further k-points of its own for the field's response): 52 s on 16 vCPUs (AMD EPYC).", "pydefect, finite-size charge corrections, 49 runs: 2 to 8 s each on 4 vCPUs, summing to 2.5 min.", "Its runs, timed or not, include those on the perfect crystal, and the semilocal search for the defect's structures."]}}